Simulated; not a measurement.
{"formula": "Cs3MnF7", "space_group": "P4/mbm", "property": "surface energy and band edges", "of": {"face": "(1 0 0)", "termination": "Cs, with F at 0.31 Å beneath it as cut"}, "method": {"name": "r²SCAN+U (U = 1.7 eV on Mn) on a slab, with HSE06 for the band edges that are marked so", "program": "dft", "known_error": "Magnets with a gap are untested, and on ten faces of other crystals ionisation energies were on average 0.8 eV too low in r²SCAN and 0.4 eV off in HSE06, and up to 1.7 and 1.1 too low. No slab in those tests had a U."}, "notes": ["The slab was started in the crystal's magnetic order, and no other was tried at the face.", "The moments are sizes, for each element's outermost atoms, however deep those lie. Each is within a sphere whose radius is about 0.4 of its atom's shortest bond, so a change in that bond at the face changes the value by that alone.", "The cut breaks 23.1 Cs–F (2.99 to 3.63 Å) bonds per nm², for the two new faces together.", "With a U, the d or f electrons at a face may have several states, and no other was sought.", "The slab is bare and stoichiometric. A learned potential (PET-OMat) chose its cut and starting positions, from which r²SCAN+U relaxed it, with its middle held. A reconstruction may have been missed.", "The remaining notes are on the crystal's structure and ground state.", "In our tests on five chlorides and bromides, the gap in r²SCAN with a U was up to 1.5 eV too narrow. We have tested no fluoride, whose gap may be several eV too narrow.", "r²SCAN+U can choose the wrong magnetic order, or give one to a crystal that really has none."], "caution": "The crystal's structure or ground state is in some doubt; see the notes after the results.", "structure": {"cell": {"a": 8.337, "c": 6.24}, "sites": [["Cs", "2a", 0, 0, 0], ["Cs", "4h", 0.1914, 0.6914, 0.5], ["Mn", "2d", 0, 0.5, 0], ["F", "2b", 0, 0, 0.5], ["F", "4g", 0.1537, 0.6537, 0], ["F", "8k", 0.3919, 0.8919, 0.2072]], "relaxed_in": "r²SCAN+U (U = 1.7 eV on Mn)", "starting_structure": "a measured one from the Crystallography Open Database", "slab": {"atoms": 66, "thickness_A": 25.0, "surface_cell": {"a": 6.24, "b": 8.34, "gamma": 90.0}}}, "values": {"surface_energy_J_per_m2": 0.18, "ionisation_energy_eV": 6.06, "electron_affinity_eV": 3.46, "ionisation_energy_hse06_eV": 7.08, "electron_affinity_hse06_eV": 3.05, "gap_at_face_eV": 2.6, "tensile_surface_stress_averaged_over_directions_N_per_m": 0.2, "outer_atoms_move_out_from_slab_middle_A": {"Cs": -0.09}, "moment_within_spheres_of_topmost_atoms_μB": {"Mn": 2.49}, "their_moment_within_spheres_in_the_crystal_μB": {"Mn": 2.5}}, "ground_state": {"method": "r²SCAN+U", "program": "dft", "energy_above_hull_meV_per_atom": 0, "magnetic_order": "ferromagnetic", "kind_of_order_is_decided_in_this_method": false}, "notes_on_the_results": {"notes": ["The remaining notes are on the crystal's structure and ground state.", "The magnetic order is undecided, since the lowest states are too close to rank with confidence."]}, "run_times": {"this_property": ["The learned potential PET-OMat, first guess at the structure, which DFT may not use (22 atoms): 11 s on 4 vCPUs (AMD EPYC).", "The learned potential PET-OMat, screening and relaxations of candidate slabs, 4 runs: from 1.8 min (at most 96 atoms, 1 face) to 7.4 min (at most 96 atoms, 12 faces) on 16 vCPUs, summing to 15 min.", "r²SCAN+U relaxation in a fixed cell, 6 runs (spin-polarised, cell with vacuum): from 56 s (44 atoms, 6 k-points, 5 steps) to 3.0 min (110 atoms, 4 k-points, 6 steps) on 16 vCPUs, summing to 11 min.", "r²SCAN+U single point, 9 runs (spin-polarised, cell with vacuum): from 20 s (44 atoms, 4 k-points) to 3.0 min (110 atoms, 6 k-points) on 16 vCPUs (AMD EPYC), summing to 11 min.", "r²SCAN+U single point, 3 runs (22 atoms, spin-polarised): from 18 s (36 k-points) to 28 s (40 k-points) on 4 vCPUs (AMD EPYC), summing to 68 s.", "r²SCAN+U single point with band energies, 3 runs (spin-polarised, cell with vacuum): from 2.1 min (66 atoms, 12 k-points, bands at 16 k-points) to 6.6 min (110 atoms, 6 k-points, bands at 17 k-points) on 16 vCPUs (AMD EPYC), summing to 11 min.", "r²SCAN+U single point with band energies (22 atoms, 16 k-points, bands at 1 k-point, spin-polarised): 18 s on 4 vCPUs (AMD EPYC).", "HSE06 single point (22 atoms, 16 k-points, spin-polarised): 40 s on 16 vCPUs (AMD EPYC).", "HSE06 single point, 2 runs (44 atoms, 4 k-points, spin-polarised, cell with vacuum): 87 s to 2.0 min each on 16 vCPUs (AMD EPYC).", "Together these used 14 vCPU-hours.", "These runs were for 3 cuts of its faces together."]}}